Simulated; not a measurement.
{"formula": "Gd2Au5Al10Si2", "space_group": "I4/mmm", "property": "electric field gradients and quadrupole couplings", "method": {"name": "r²SCAN", "program": "dft", "known_error": "These runs use the DFT code's usual PAW data, as the ground state did."}, "notes": ["The gradients are for atoms at rest. Vzz is the tensor's principal value of largest size. A coupling is the size of eQVzz/h, for the isotope's tabulated quadrupole moment Q (Stone, IAEA, INDC(NDS)-0833, 2021). A site's number counts its element's sites in the structure's order.", "Spin–orbit coupling is left out, which can move the gradients at and beside Gd and Au. In our tests it moved some heavy elements' by next to nothing, and Bi's in Bi₂Se₃ by over half.", "The gradient at Gd is less sure than the known error says: in our tests on three metals, Gd's was 0.4 to 1.6 times the measured one.", "The gradients are those of the magnetic state, whose order, uneven filling of the orbitals or slight distortion can give a site a gradient or an asymmetry that the structure's symmetry forbids. Where it makes a site's atoms differ, the largest is given. An NQR line leaves out the hyperfine field of that order, which would split it.", "The remaining notes are on the crystal's structure and ground state.", "r²SCAN can choose the wrong magnetic order in a metal."], "caution": "Some of these results are doubtful; see the notes after them.", "values": {"sites": {"Gd": {"Vzz_1e21_V_per_m2": 9.67, "asymmetry": 0.0, "isotope": "155Gd", "quadrupole_coupling_size_MHz": 297, "highest_NQR_line_MHz": 149}, "Au1": {"Vzz_1e21_V_per_m2": 14.8, "asymmetry": 0.0, "Vzz_axis": "along c", "isotope": "197Au", "quadrupole_coupling_size_MHz": 195, "highest_NQR_line_MHz": 97.7}, "Au2": {"Vzz_1e21_V_per_m2": 8.79, "asymmetry": 0.0, "Vzz_axis": "along c", "isotope": "197Au", "quadrupole_coupling_size_MHz": 116, "highest_NQR_line_MHz": 58.1}, "Au3": {"Vzz_1e21_V_per_m2": -7.35, "asymmetry": 0.0, "Vzz_axis": "along c (towards a neighbouring Si)", "isotope": "197Au", "quadrupole_coupling_size_MHz": 97.2, "highest_NQR_line_MHz": 48.6}, "Al1": {"Vzz_1e21_V_per_m2": 0.21, "asymmetry": 0.0, "isotope": "27Al", "quadrupole_coupling_size_MHz": 0.745, "highest_NQR_line_MHz": 0.223}, "Al2": {"Vzz_1e21_V_per_m2": -0.34, "asymmetry": 0.7, "isotope": "27Al", "quadrupole_coupling_size_MHz": 1.21, "highest_NQR_line_MHz": 0.337}, "Al3": {"Vzz_1e21_V_per_m2": 2.14, "asymmetry": 0.2, "isotope": "27Al", "quadrupole_coupling_size_MHz": 7.58, "highest_NQR_line_MHz": 2.26}, "Si": {"Vzz_1e21_V_per_m2": -2.22, "asymmetry": 0.0}}}, "structure": {"cell": {"a": 4.251, "c": 38.877}, "sites": [["Gd", "4e", 0, 0, 0.1104], ["Au", "2a", 0, 0, 0], ["Au", "4e", 0, 0, 0.2116], ["Au", "4e", 0, 0, 0.4249], ["Al", "4d", 0, 0.5, 0.25], ["Al", "8g", 0, 0.5, 0.0384], ["Al", "8g", 0, 0.5, 0.1746], ["Si", "4e", 0, 0, 0.3633]], "relaxed_in": "r²SCAN", "starting_structure": "a calculated one from the Open Quantum Materials Database"}, "ground_state": {"method": "r²SCAN", "program": "dft", "energy_above_hull_meV_per_atom": 17, "magnetic_order": "antiferromagnetic", "kind_of_order_is_decided_in_this_method": false}, "notes_on_the_results": {"notes": ["At Au3, a coarser mesh of k-points changes the gradient by 8%.", "By Löwdin's projections in the DFT code, Au1's d orbitals hold 9.51 electrons, and dxy + dx²−y² − (dxz + dyz)/2 − dz² is −0.02, with z along the axis of Vzz; Au2's d orbitals hold 9.48 electrons, and dxy + dx²−y² − (dxz + dyz)/2 − dz² is −0.01, with z along the axis of Vzz; Au3's d orbitals hold 9.52 electrons, and dxy + dx²−y² − (dxz + dyz)/2 − dz² is +0.04, with z along the axis of Vzz. These counts move charge from anions to cations, so they compare only between sites with like neighbours, and to about 0.03 electron. A positive imbalance makes Vzz more positive, but uneven p orbitals, which aren't counted, often outweigh it.", "The gradient at Au1, Au2 and Au3 is less sure than the known error says. Those of linear gold(I) were 11 to 38% too small, and those of square-planar gold(III) up to 1.9 mm/s off, most of all where the measured one is near zero.", "At Gd, Al1, Al2, Al3 and Si, a coarser mesh of k-points may change the gradient by up to a quarter, or by 0.04 × 10²¹ V/m² where it is small.", "The remaining notes are on the crystal's structure and ground state.", "The magnetic order is undecided, since the lowest states are too close to rank with confidence."]}, "run_times": {"this_property": ["r²SCAN single point with electric field gradients (38 atoms, 144 k-points, spin-polarised): 82 s on 16 vCPUs (Intel Xeon).", "r²SCAN single point with electric field gradients on a coarser k-mesh as a check (38 atoms, 98 k-points, spin-polarised): 3.2 min on 4 vCPUs (Intel Xeon).", "r²SCAN single point (38 atoms, 128 k-points, spin-polarised): 1.7 min on 16 vCPUs (AMD EPYC).", "Together these used 62 vCPU-minutes."]}}